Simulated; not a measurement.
{"formula": "Au3P11", "space_group": "Cm", "property": "Seebeck coefficient against doping and temperature", "of": {"carriers": "holes"}, "method": {"name": "Boltzmann equation at a constant relaxation time, on HSE06's bands with spin–orbit coupling, as our own script fitted them to its levels and r²SCAN's", "program": "The DFT code and BoltzTraP2 26.3.1", "known_error": "In our tests on 16 doped crystals with gaps under 1 eV in r²SCAN, it missed 66 measured coefficients by 20 μV/K in the median, and nine in ten by under 70."}, "notes": ["BoltzTraP2 interpolated the bands from 537 k-points that symmetry leaves distinct, and misses further points near the edges by about 1 meV.", "Each mass is that of one parabolic band with as many holes and the same conductivity or Seebeck coefficient.", "The values without an axis are for grains of all orientations side by side. In so low a symmetry the axes are the conductivity's principal ones, which are found anew at each doping and temperature.", "While one sign of carrier conducts, the coefficient depends on how the relaxation time changes with energy, and not on its length. The second set of values has scattering in proportion to the density of states, which in doped crystals missed measurements by more, nearly always falling short, and sometimes had the wrong sign.", "Doping only moves the Fermi level in the static crystal's bands, which is crude at 10²¹ per cm³. Phonon drag and polarons are left out, and whether the crystal can be so doped or so heated isn't calculated."], "caution": "Some of these results are doubtful; see the notes after them.", "structure": {"cell": {"a": 12.907, "b": 7.536, "c": 6.506, "beta": 118.89}, "sites": [["Au", "2a", 0, 0, 0], ["Au", "2a", 0.3034, 0, 0.8752], ["Au", "2a", 0.6005, 0, 0.7998], ["P", "2a", 0.0996, 0, 0.7559], ["P", "2a", 0.5121, 0, 0.0583], ["P", "2a", 0.7823, 0, 0.7498], ["P", "4b", 0.0161, 0.2347, 0.5353], ["P", "4b", 0.0747, 0.2513, 0.2644], ["P", "4b", 0.2642, 0.2688, 0.5254], ["P", "4b", 0.3336, 0.3492, 0.292]], "relaxed_in": "r²SCAN", "starting_structure": "a calculated one from the Open Quantum Materials Database"}, "values": {"net_doping_per_cm3": [1e+18, 1e+19, 1e+20, 1e+21], "seebeck_coefficient_microvolt_per_K": {"300 K": [353, 166, 51, null], "600 K": [444, 251, 97, null], "900 K": [498, 311, 143, null]}, "seebeck_coefficient_with_scattering_by_density_of_states_microvolt_per_K": {"300 K": [310, 124, 24, null], "600 K": [389, 196, 48, null], "900 K": [438, 245, 74, null]}, "seebeck_coefficient_by_axis_microvolt_per_K": {"best conducting": {"300 K": [348, 160, 49, null], "600 K": [438, 246, 94, null], "900 K": [494, 305, 139, null]}, "second": {"300 K": [361, 171, 53, null], "600 K": [450, 256, 96, null], "900 K": [498, 311, 138, null]}, "third": {"300 K": [369, 178, 57, null], "600 K": [460, 267, 109, null], "900 K": [511, 330, 162, null]}}, "conductivity_over_relaxation_time_1e18_per_ohm_m_s": {"300 K": [0.096, 0.94, 7.6, null], "600 K": [0.087, 0.85, 7.2, null], "900 K": [0.078, 0.76, 6.6, null]}, "conductivity_over_relaxation_time_by_axis_1e18_per_ohm_m_s": {"best conducting": {"300 K": [0.19, 1.8, 13, null], "600 K": [0.16, 1.6, 13, null], "900 K": [0.14, 1.4, 11, null]}, "second": {"300 K": [0.064, 0.64, 5.6, null], "600 K": [0.06, 0.6, 5.3, null], "900 K": [0.055, 0.54, 4.7, null]}, "third": {"300 K": [0.039, 0.4, 3.9, null], "600 K": [0.04, 0.4, 3.8, null], "900 K": [0.039, 0.38, 3.6, null]}}, "undoped_seebeck_coefficient_microvolt_per_K": {"600 K": 221, "900 K": 168}, "undoped_seebeck_coefficient_with_scattering_by_density_of_states_microvolt_per_K": {"600 K": 806, "900 K": 555}, "undoped_seebeck_coefficient_by_axis_microvolt_per_K": {"best conducting": {"600 K": 416, "900 K": 298}, "second": {"600 K": 128, "900 K": 105}, "third": {"600 K": -166, "900 K": -77}}, "undoped_conductivity_over_relaxation_time_1e18_per_ohm_m_s": {"600 K": 0.0002, "900 K": 0.011}, "undoped_conductivity_over_relaxation_time_by_axis_1e18_per_ohm_m_s": {"best conducting": {"600 K": 0.00032, "900 K": 0.017}, "second": {"600 K": 0.00015, "900 K": 0.0082}, "third": {"600 K": 0.00013, "900 K": 0.0071}}, "undoped_carriers_of_each_sign_per_cm3": {"600 K": 1400000000000000.0, "900 K": 9.3e+16}, "fermi_level_below_the_valence_band_top_eV": {"300 K": [-0.04, 0.03, 0.2, null], "600 K": [-0.14, -0.01, 0.19, null], "900 K": [-0.27, -0.08, 0.15, null]}, "conductivity_mass_in_electron_masses": {"300 K": [0.29, 0.3, 0.37, null], "600 K": [0.32, 0.33, 0.39, null], "900 K": [0.37, 0.37, 0.43, null]}, "seebeck_mass_in_electron_masses": {"300 K": [0.34, 0.33, 0.37, null], "600 K": [0.34, 0.34, 0.38, null], "900 K": [0.37, 0.37, 0.41, null]}, "highest_power_factor_over_relaxation_time_1e10_W_per_m_K2_s": {"300 K": 2.6, "600 K": 9.6, "900 K": 21}, "doping_at_that_power_factor_per_cm3": {"300 K": 1e+19, "600 K": 7e+20, "900 K": 9e+20}, "seebeck_coefficient_at_that_power_factor_microvolt_per_K": {"300 K": 144, "600 K": 58, "900 K": 82}, "with_a_coefficient_of_at_least_100_microvolt_per_K": {"highest_power_factor_over_relaxation_time_1e10_W_per_m_K2_s": {"600 K": 7.2, "900 K": 14}, "doping_at_that_power_factor_per_cm3": {"600 K": 5e+19, "900 K": 3e+20}, "seebeck_coefficient_at_that_power_factor_microvolt_per_K": {"600 K": 133, "900 K": 101}}, "gap_of_these_bands_eV": 1.06}, "ground_state": {"method": "r²SCAN", "program": "dft", "energy_above_hull_meV_per_atom": 20, "magnetic_order": "none"}, "notes_on_the_results": {"notes": ["The bands are r²SCAN's, corrected by a fit to HSE06's own levels at 37 k-points. Near the edges the fit misses a point that is left out of it by about 8 meV, on average.", "The bands have a gap of 1.06 eV, against a gap of 0.67 eV in r²SCAN with spin–orbit coupling.", "Within 0.3 eV of their top, the valence bands have maxima at Γ (one valley).", "The undoped values hang on the gap, and the coefficient above all on the assumption that electrons and holes have the same relaxation time. At 600 and 900 K they hold only for a perfect crystal, since a real one's defects can outnumber so few carriers. At 600 K the coefficient can be tens of μV/K off, since the sums count no state over 18 kT from the Fermi level. At 300 K the gap is too wide for the sums to give them.", "A null Seebeck coefficient at one doping is where the Fermi level would lie over 0.5 eV beyond the gap, which wasn't calculated.", "The highest power factor is sought among the dopings of 10¹⁷ to 10²¹ per cm³ that give the coefficient the carriers' own sign, and leave the Fermi level within 0.5 eV of the gap. At 600 and 900 K it is still rising at one of those limits. At 600 and 900 K its coefficient is under 100 μV/K in size, so the carriers' own conduction of heat would leave a poor thermoelectric.", "The remaining notes are on the crystal's structure and ground state.", "The crystal's relaxation moved far from the starting structure.", "At its size, the gap in r²SCAN is typically 20 to 40% too narrow, by our tests, and can be under half the real one."]}, "run_times": {"this_property": ["r²SCAN+SOC single point with band energies, 11 runs (14 atoms, 72 k-points): from 17 s (bands at 12 k-points) to 77 s (bands at 118 k-points) on 16 vCPUs (AMD EPYC), summing to 7.7 min.", "Gaussian-process model of a hybrid's correction to the bands, 3 runs: 4 s each on 4 vCPUs (Intel Xeon), summing to 12 s.", "HSE06+SOC single point with band energies, 2 runs (14 atoms, 16 k-points, light settings): 2.1 min (bands at 12 k-points) and 3.2 min (bands at 18 k-points) on 16 vCPUs (AMD EPYC).", "BoltzTraP2, band interpolation and Boltzmann transport (14 atoms, 18 bands, 537 irreducible k-points): 29 s on 4 vCPUs (Intel Xeon).", "BoltzTraP2, band interpolation and search for valleys (14 atoms, 18 bands, 537 irreducible k-points): 23 s on 4 vCPUs (Intel Xeon).", "Together these used 3.5 vCPU-hours."]}}